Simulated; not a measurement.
{"formula": "LiLa4AuO8", "space_group": "Cmmm", "property": "orbital make-up of the electronic states", "method": {"name": "r²SCAN, with Löwdin's projections of the states", "program": "our DFT code", "known_error": "In our tests on 61 crystals, our DFT code and VASP agreed within 0.05 eV on a centre and 1 point on a share nine times in ten, but another choice of orbitals often changes a share by 10 to 60% of itself, and typically moves a centre by 0.1 eV, or by 0.3 for an early metal's d and 0.7 for a metal's p."}, "notes": ["Our DFT code projects the states on free atoms' orbitals, made orthogonal by Löwdin's method, and our own script averages over energy, so counts and shares are approximate.", "A shell's centre is the mean energy of the middle 80% of its filled states, over all its element's atoms, and its marks are the means around their 10% and 90% points. Its count includes its share of the bonds, so a formally empty shell has one too.", "What a shell has below the lowest energy that is counted, as in the 2s bands of N, O and F, is left out, so its count can be short.", "Energies are from the valence-band top, and states are counted down to −12 eV. A shell may have gaps between its marks, so its centre is a mean and needn't be a level. Weight in a distant band can pull a mark far out, and the centre too.", "The shares of the highest filled and the lowest empty state are means over any states that are degenerate with them. Those within 0.3 eV can differ, since a flatter band nearby can outweigh that state.", "The rest of the states lies in shells that aren't named, such as most elements' outer s, or in no orbital, as between the atoms. Most metals' empty p shells aren't projected on, so their neighbours' counts and shares take in part of that weight.", "The d shell of La is wide enough to take in part of the neighbours' states, so its weight in the filled states can be too high.", "The f shell of La is empty in the free atom, so its count is mixed in from other states, and its weight in the filled states depends much on the projection.", "These states are calculated without spin–orbit coupling, which would split Au 5d.", "The remaining notes are on the crystal's structure and ground state.", "In our tests on compounds of Rh, Ir, Pd, Pt or Au with oxygen or a halogen, the gap in r²SCAN was typically 30 to 50% narrower than HSE06's, which may itself be too wide."], "structure": {"cell": {"a": 5.753, "b": 12.485, "c": 5.753}, "sites": [["Li", "2a", 0, 0, 0], ["La", "4i", 0, 0.351, 0], ["La", "4j", 0, 0.1496, 0.5], ["Au", "2c", 0.5, 0, 0.5], ["O", "8m", 0.25, 0.25, 0.2493], ["O", "8o", 0.2525, 0, 0.2526]], "relaxed_in": "r²SCAN", "starting_structure": "a measured one from the Crystallography Open Database"}, "values": {"filled_shells": {"La 5d": {"electrons_per_atom": 1.2, "centre_eV": -2.01, "lower_mark_eV": -3.6, "upper_mark_eV": -0.9}, "La 4f": {"electrons_per_atom": 0.2, "centre_eV": -1.07, "lower_mark_eV": -2.3, "upper_mark_eV": -0.3}, "Au 5d": {"electrons_per_atom": 8.7, "centre_eV": -4.33, "lower_mark_eV": -5.7, "upper_mark_eV": -0.9}, "O 2p": {"electrons_per_atom": 4.8, "centre_eV": -1.58, "lower_mark_eV": -3.9, "upper_mark_eV": -0.4}}, "shares_within_0.3_eV_of_the_valence_band_top_percent": {"O 2p": 82, "Au 5d": 10, "La 4f": 3, "La 5d": 2, "the rest": 3}, "shares_within_0.3_eV_of_the_conduction_band_bottom_percent": {"O 2p": 44, "Au 5d": 37, "La 5d": 3, "La 4f": 1, "the rest": 15}, "shares_of_the_highest_filled_state_percent": {"O 2p": 71, "Au 5d": 21, "La 4f": 3, "La 5d": 2, "the rest": 2}, "shares_of_the_lowest_empty_state_percent": {"O 2p": 40, "Au 5d": 38, "La 5d": 3, "La 4f": 1, "the rest": 18}}, "ground_state": {"method": "r²SCAN", "program": "our DFT code", "energy_above_hull_meV_per_atom": 0, "magnetic_order": "none"}, "run_times": {"this_property": ["Our DFT code, r²SCAN single point with density of states (14 atoms, 5×5×5 k-mesh, 1,210-point k-mesh for the density of states): 22 s on 16 vCPUs (AMD EPYC)."]}}